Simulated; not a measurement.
{"formula": "Pr2(HPO3)3·H2O", "space_group": "P2_1/c", "property": "refractive index and optical absorption", "method": {"name": "r²SCAN by independent particles, moved to HSE06's gap, without excitons, local fields, phonons or spin–orbit coupling", "program": "our DFT code", "known_error": "We have no test with 4f electrons held in the core, and in our tests on 54 other crystals with direct gaps over 1.2 eV, it missed the refractive index measured below the gap by 3% on average."}, "notes": ["The 4f electrons of Pr are held in the core, so every transition from or to them is missing, and the real crystal can absorb light below these onsets.", "The onsets share the error of HSE06's gap. In our tests on 19 crystals other than halides to which it gave over 6 eV, HSE06 missed the measured gap, mostly an edge of absorption, by 0.65 eV on average, and was usually too narrow.", "Coordinates of k are in the reciprocal axes of the conventional cell.", "The remaining notes are on the crystal's structure and ground state.", "Pr is calculated as trivalent, with its 4f electrons held in the core, so their moment and levels are left out. Its PAW file is pslibrary's, regenerated with an added f projector that was set by agreement with VASP.", "The gap in r²SCAN is usually too narrow, but the 4f levels that are left out, above all Pr's and Tb's, can really lie inside a wide gap, and make the real one narrower still."], "values": {"refractive_index_at_long_wavelengths": 1.67, "electronic_permittivity": 2.78, "refractive_index_at_589_nm": 1.68, "refractive_index_at_589_nm_by_polarisation": {"along b": 1.67, "at 4° from c": 1.68, "nearly perpendicular to the bc plane": 1.71}, "birefringence_at_long_wavelengths": 0.04, "birefringence_at_589_nm": 0.042, "abbe_number": 63, "onset_of_direct_absorption_at_1_per_μm_eV": 7.48, "onset_above_band_gap_eV": 0.05, "onset_of_direct_absorption_at_10_per_μm_eV": 7.95, "direct_absorption_at_589_nm_per_μm": 0, "efficiency_of_an_ideal_solar_cell_0.5_μm_thick_by_direct_absorption_percent": 0.0}, "structure": {"cell": {"a": 9.634, "b": 8.048, "c": 13.611, "beta": 113.51}, "sites": [["Pr", "4e", 0.0903, 0.2129, 0.4619], ["Pr", "4e", 0.317, 0.0791, 0.2676], ["H", "4e", 0.1439, 0.7453, 0.3339], ["H", "4e", 0.2784, 0.0713, 0.8298], ["H", "4e", 0.3053, 0.7294, 0.5213], ["H", "4e", 0.3603, 0.0307, 0.7515], ["H", "4e", 0.5026, 0.6077, 0.4794], ["P", "4e", 0.0446, 0.6159, 0.3289], ["P", "4e", 0.2678, 0.6953, 0.1001], ["P", "4e", 0.4447, 0.2489, 0.0542], ["O", "4e", 0.0571, 0.1682, 0.1142], ["O", "4e", 0.0609, 0.0885, 0.2895], ["O", "4e", 0.1398, 0.0362, 0.8797], ["O", "4e", 0.1444, 0.5641, 0.0446], ["O", "4e", 0.1924, 0.6718, 0.6435], ["O", "4e", 0.3362, 0.1894, 0.1052], ["O", "4e", 0.3447, 0.1165, 0.7973], ["O", "4e", 0.3431, 0.1557, 0.4529], ["O", "4e", 0.4115, 0.6185, 0.181], ["O", "4e", 0.4179, 0.6597, 0.8707]], "relaxed_in": "r²SCAN", "starting_structure": "a measured one from the Crystallography Open Database"}, "ground_state": {"method": "r²SCAN", "program": "our DFT code", "energy_above_hull_meV_per_atom": 29, "magnetic_order_without_4f_moments": "none"}, "notes_on_the_results": {"notes": ["Every transition is moved up by 1.19 eV, which makes the least direct gap 7.45 eV, as in HSE06. That is also its band gap, to within 0.02 eV.", "The transition across r²SCAN's least direct gap, at the zone-boundary point k = (0.5, 0, 0), is forbidden or nearly so: its Kane energy 2|p|²/m is under 0.01 eV. The first transition at that point whose mean Kane energy is 1 eV or more lies 0.91 eV higher.", "Some polarisation reaches 1 per μm at 7.46 eV, and at 7.58 eV all of them do, a spread of 0.12 eV.", "Up to 14 eV, the mean ε₂, smoothed, has a peak of 4.0 at 10.0 eV."]}, "run_times": {"this_property": ["Our DFT code, HSE06 single point with band energies (80 atoms, 9 k-points, bands at 2 k-points): 3.0 min on 32 vCPUs (AMD EPYC).", "Our DFT code, r²SCAN single point with independent-particle optics, 2 runs (80 atoms, 18 k-points): 80 s (1 k-point for the optics, 192 empty bands) and 39 min (271 empty bands) on 16 vCPUs (AMD EPYC).", "Together these used 12 vCPU-hours."]}}